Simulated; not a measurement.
{"material": "amorphous Ti₄₄La₂₂Si₂₀Hf₁₄ oxide", "nominal_atomic_percent": {"Hf": 4.84, "La": 7.61, "O": 65.4, "Si": 6.92, "Ti": 15.22}, "how_its_cells_were_made": "The learned potential PET-MAD-S 1.6 cooled 6 melts of about 102 atoms (starting temperature 3000 to 3800 K) at 66 to 84 K/ps, with its pressure corrected to DFT's, to 45% of their starting temperature, and then to 300 K in a few ps. VASP, in r²SCAN+rVV10 without spin, then relaxed each glass's atoms and volume at 0 K. Springs kept the hot anions from pairing. So fast a quench leaves more disorder than a real glass has, and the composition may really crystallise or unmix.", "cell": "Number 2 of 6. One cell's values scatter about the glass's.", "atoms_in_the_cell": {"Hf": 5, "La": 8, "O": 68, "Si": 7, "Ti": 16}, "structure": {"method": "A learned potential's quench, last relaxed in r²SCAN+rVV10 by our DFT code.", "cubic_cell_side_angstrom": 11.109, "positions_angstrom": {"Hf": [[8.71, 1.85, 1.38], [6.28, 7.29, 10.43], [0.45, 4.65, 4.1], [1.06, 4.18, 7.54], [6.43, 3.26, 3.19]], "La": [[3.29, 7.18, 8.34], [8.79, 4.14, 6.54], [6.08, 9.98, 7.24], [4.28, 3.98, 10.69], [3.06, 1.52, 5.21], [10.21, 8.08, 7.29], [0.11, 6.11, 10.57], [10.09, 10.19, 10.31]], "O": [[1.55, 10.35, 5.37], [9.77, 1.42, 6.21], [5.71, 4.4, 1.54], [6.79, 6.52, 1.28], [11.08, 4.93, 6.1], [1.19, 9.29, 3.13], [10.5, 0.02, 3.92], [0.24, 3.67, 10.79], [6.34, 0.57, 5.54], [3.81, 9.34, 7.26], [0.43, 1.2, 10.41], [9.75, 3.45, 4.26], [6.13, 2.48, 10.46], [2.33, 5.28, 0.19], [0.82, 9.69, 0.57], [4.38, 6.16, 6.13], [7.01, 5.47, 10.01], [4.61, 10.35, 4.17], [3.38, 0.28, 0.17], [10.19, 8.09, 9.53], [2.66, 0.3, 2.93], [6.4, 0.03, 9.31], [2.37, 7.89, 10.4], [10.58, 1.76, 1.94], [8.73, 2.82, 10.61], [2.57, 0.74, 7.29], [9.3, 1.05, 8.81], [10.13, 4.12, 8.5], [8.41, 6.5, 6.87], [5.56, 11.04, 1.62], [8.0, 0.42, 0.12], [10.63, 6.32, 3.7], [1.15, 7.19, 1.49], [5.74, 5.12, 3.86], [3.35, 8.89, 1.61], [7.2, 9.7, 3.59], [2.15, 10.29, 9.25], [9.25, 5.69, 0.56], [0.63, 2.28, 8.16], [4.52, 6.54, 10.77], [4.19, 4.9, 8.51], [11.0, 10.51, 7.73], [1.39, 5.77, 8.58], [5.68, 7.49, 3.28], [4.83, 9.23, 10.44], [4.92, 2.57, 6.37], [7.21, 2.13, 7.63], [0.69, 4.11, 2.2], [8.56, 10.17, 7.19], [2.72, 3.77, 6.48], [3.11, 7.99, 4.37], [7.38, 8.96, 10.94], [0.99, 2.49, 4.63], [6.07, 7.59, 8.35], [3.99, 6.16, 2.28], [7.17, 3.01, 5.09], [10.43, 8.69, 4.79], [6.52, 8.12, 5.66], [1.41, 8.27, 7.3], [2.38, 5.3, 4.3], [7.5, 1.35, 2.94], [8.27, 7.37, 3.86], [2.8, 2.58, 1.3], [10.09, 8.48, 2.17], [8.03, 3.63, 1.97], [2.97, 2.47, 9.48], [4.91, 1.92, 3.23], [6.42, 4.82, 6.91]], "Si": [[5.65, 5.95, 2.37], [9.65, 0.26, 7.37], [0.57, 8.65, 1.75], [0.34, 9.94, 4.39], [9.82, 7.67, 3.58], [6.89, 8.19, 4.07], [6.45, 2.05, 6.19]], "Ti": [[6.27, 10.36, 11.03], [3.74, 1.09, 1.77], [2.95, 6.79, 0.78], [3.78, 6.34, 4.3], [2.1, 9.95, 7.27], [0.9, 2.76, 1.13], [4.45, 4.4, 6.87], [3.22, 9.47, 3.31], [2.95, 9.66, 10.83], [1.92, 1.19, 9.07], [6.62, 6.6, 6.88], [10.42, 2.61, 9.57], [6.15, 0.06, 3.46], [7.75, 4.9, 0.49], [7.35, 1.66, 9.56], [10.46, 1.81, 4.48]]}}, "density": {"method": "The volume that VASP's r²SCAN+rVV10 gave after the learned potential's quench.", "known_error": "It was 4% from the measured density (root mean square) in 45 oxide glasses and dense films.", "g_per_cm3": 4.91}, "thermal_conductivity": {"method": "Calculated by the harmonic theory of Allen and Feldman, in r²SCAN+rVV10 without spin, by our plane-wave PAW DFT code. That relaxed the cell's atoms again at its volume, to 0.003 eV/Å, and found its force constants by perturbation theory, at 500 eV and Γ. They were interpolated to 4×4×4 wavevectors, with the long-ranged forces of the Born charges. A mode's diffusivity sums its couplings to the others by the heat flux, and we gave that sum's delta function a Gaussian's standard deviation of 1.1 meV, which is four spacings of the lower half of the modes. The modes have Bose–Einstein statistics, and the structure is frozen at every temperature. Anharmonicity, the long free paths of sound waves, any electrons' heat and a film's interfaces are left out.", "known_error": "It usually reads low, and it failed its check on films. For about 55 bulk oxide glasses at room temperature, it gave a median 0.8 of the measured value, and 0.65 to 1.1 for eight in ten. About a quarter of those were measured as diffusivities, which we multiplied by our own heat capacities. For 19 oxide and nitride films the median was 0.8 too, but that range was 0.5 to 1.6, and it predicted the changes between one laboratory's films no better than assuming none. In–Zn and In–Ga–Zn oxides read 0.45 to 0.75, and no oxide of Hf or Zr could be checked. Other temperatures are nearly unchecked, and the cold values can be much lower still, as Si₃N₄'s was at 100 K.", "cautions": ["Some of these results are doubtful; see the notes after them."], "at_300_k_w_per_m_k": 0.77, "along_x_y_and_z_at_300_k_w_per_m_k": [0.731, 0.814, 0.765], "by_temperature_w_per_m_k": {"100 K": 0.396, "150 K": 0.538, "200 K": 0.64, "250 K": 0.715, "300 K": 0.77, "400 K": 0.841, "500 K": 0.881, "600 K": 0.906}, "notes_on_the_results": {"cautions": ["In this cell, some interpolated modes away from Γ are imaginary, and are left out."]}}, "dielectric_response": {"method": "Perturbation theory in r²SCAN+rVV10 by our DFT code, on a shifted 2×2×2 mesh, with the ions' part from the harmonic modes at Γ. One soft mode can dominate that part in a cell.", "known_error": "These weren't themselves checked against measurements. In 356 oxide cells both constants were a median 2% above those of a method in VASP, whose static constant erred by about 25% against measured oxides. That one was 1.6 to 1.8 times too high for five of nine films with much La or Zr, and only 0.4 to 0.6 of the four highest measured constants, those of Nb₂O₅, SrTa₂O₆, LaLuO₃ and a bismuth borate.", "electronic_dielectric_constant": 4.08, "static_dielectric_constant": 21.4, "mean_born_charges_e": {"Hf": 4.85, "La": 4.35, "O": -2.32, "Si": 3.62, "Ti": 4.59}}, "run_times": ["r²SCAN+rVV10 relaxation, perturbation theory with a field and Allen–Feldman sums in our DFT code (104 atoms): 733 s on 16 vCPUs (AMD EPYC)."]}